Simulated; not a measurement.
{"formula": "LiPdAlF6", "space_group": "P-31c", "property": "lattice thermal conductivity", "of": {"temperature_K": 300}, "method": {"name": "the phonons' Boltzmann equation with three-phonon, four-phonon and isotope scattering but none by spins, and wave-like tunnelling between branches, on forces from r²SCAN", "program": "The DFT code, phono3py 4.13 and FourPhonon 1.3, with our own scripts for the force constants", "known_error": "In our test of r²SCAN near 300 K on 44 crystals that are bonded in three dimensions, it lay typically 13% above single crystals' measured values and 50% above polycrystals', and one in ten was off by a factor of 2. None of those was a metal or a magnet, or held hydrogen."}, "notes": ["The crystal is taken as perfectly ordered, and any mixing of its elements on one kind of site, as in a solid solution, would usually lower the conductivity, and greatly if their masses differ widely.", "The conductivity is a mean over directions, for the perfect lattice as it is at 0 K, whether or not that survives to this temperature.", "The force constants were fitted to the forces in 78 randomly displaced supercells, with Born charges found by perturbation theory with PBEsol+U, on the crystal as relaxed in that, with a U of 3.5 eV on Pd.", "The forces are those of the antiferromagnetic state that was calculated, at 0 K. Heat that the spins carry is left out, and so is their scattering of phonons. That scattering would lower the lattice's part, above all where the spins are disordered. In our test at 300 K, MnF₂, MnO and MnTe, and NiO and Fe₂O₃ with a U, came out at 0.7 to 1.4 times their measured conductivities, but Cr₂O₃ at 3.4 times.", "The strongest bonds set the cubic forces' share, which says little of a loosely held atom.", "The carriers' medians are weighted by the heat that each mode carries, and that of the free path needn't be the product of the other two. These medians follow whichever modes still carry the heat, so more scattering can raise them.", "Branches are counted from the lowest at each wavevector.", "The phonons' mesh has 405 wavevectors, and a listed mode's share of the heat is that of all its equivalent wavevectors together. The modes nearest Γ also stand for the longer waves that the mesh misses, so their shares, and those of the lowest frequencies, depend on the mesh.", "Tunnelling between branches is in the conductivity, and is left out of the shares of the heat and of the medians.", "The heat capacity and the diffusivity too are the vibrations' alone.", "Wavevectors q are in the reciprocal axes of the conventional cell.", "The remaining notes are on the crystal's structure and ground state.", "r²SCAN can choose the wrong magnetic order, or give one to a crystal that really has none."], "caution": "The crystal's structure or ground state is in some doubt; see the notes after the results.", "values": {"conductivity_W_per_m_K": 6.4, "conductivity_by_axis_W_per_m_K": {"a": 6.4, "b": 6.4, "c": 6.3}, "isotopically_pure_conductivity_W_per_m_K": 6.4, "conductivity_in_100_nm_grains_W_per_m_K": 4.5, "frequency_below_which_heat_is_carried_in_100_nm_grains_cm-1": {"50%": 79, "90%": 152}, "percent_of_heat_by_the_lowest_three_branches_in_100_nm_grains": 67, "lattice_thermal_diffusivity_mm2_per_s": 2.1, "isochoric_heat_capacity_MJ_per_m3_K": 3.04, "heat_carriers": {"median_free_path_nm": 32, "median_speed_km_per_s": 3.2, "median_lifetime_ps": 8.1, "percent_of_heat_capacity_that_carries_half_the_heat": 0.94}, "frequency_below_which_heat_is_carried_cm-1": {"50%": 68, "90%": 129}, "percent_of_heat_by_frequency_cm-1": {"0 to 40": 24, "40 to 60": 18, "60 to 80": 20, "80 to 100": 17, "100 to 120": 9, "120 to 140": 3, "140 to 160": 2, "160 to 180": 1, "180 to 200": 1, "over 200": 5}, "percent_of_heat_by_branch": {"1": 27, "2": 26, "3": 22, "4": 8, "5": 5, "6": 2, "7 to 54": 10}, "modes_that_carry_the_most_heat": [{"branch": 2, "at": "q = (1/9, 0, 1/5)", "equivalent_wavevectors": 12, "frequency_cm-1": 37, "speed_km_per_s": 4.2, "lifetime_ps": 24, "percent_of_heat": 6.7}, {"branch": 3, "at": "q = (1/9, 0, 0)", "equivalent_wavevectors": 6, "frequency_cm-1": 49, "speed_km_per_s": 5.5, "lifetime_ps": 18, "percent_of_heat": 5.4}, {"branch": 1, "at": "q = (1/9, 0, 1/5)", "equivalent_wavevectors": 12, "frequency_cm-1": 31, "speed_km_per_s": 3.0, "lifetime_ps": 34, "percent_of_heat": 5.1}, {"branch": 2, "at": "q = (1/9, 0, 0)", "equivalent_wavevectors": 6, "frequency_cm-1": 35, "speed_km_per_s": 4.0, "lifetime_ps": 28, "percent_of_heat": 4.4}, {"branch": 3, "at": "q = (1/9, 0, 1/5)", "equivalent_wavevectors": 12, "frequency_cm-1": 68, "speed_km_per_s": 5.7, "lifetime_ps": 7.8, "percent_of_heat": 4.2}, {"branch": 1, "at": "q = (1/9, 0, 0)", "equivalent_wavevectors": 6, "frequency_cm-1": 22, "speed_km_per_s": 2.6, "lifetime_ps": 45, "percent_of_heat": 3.0}, {"branch": 3, "at": "q = (0, 0, 1/5)", "equivalent_wavevectors": 2, "frequency_cm-1": 38, "speed_km_per_s": 5.2, "lifetime_ps": 37, "percent_of_heat": 3.0}, {"branch": 1, "at": "q = (1/9, 0, 2/5)", "equivalent_wavevectors": 12, "frequency_cm-1": 46, "speed_km_per_s": 3.0, "lifetime_ps": 17, "percent_of_heat": 2.0}], "heat_capacity_weighted_anharmonic_linewidth_percent_of_frequency": 3.0, "cubic_forces_at_classical_thermal_displacements_percent_of_harmonic": 18, "four_phonon_percent_of_heat_carrying_phonons_scattering": 6, "tunnelling_percent_of_conductivity": 7}, "structure": {"cell": {"a": 4.974, "c": 9.133}, "sites": [["Li", "2c", "1/3", "2/3", 0.25], ["Pd", "2b", 0, 0, 0], ["Al", "2d", "2/3", "1/3", 0.25], ["F", "12i", 0.0265, 0.372, 0.639]], "relaxed_in": "r²SCAN", "starting_structure": "a calculated one from the Materials Project"}, "ground_state": {"method": "r²SCAN", "program": "dft", "energy_above_hull_meV_per_atom": 0, "magnetic_order": "antiferromagnetic"}, "notes_on_the_results": {"notes": ["The conductivity would be 6% higher without four-phonon scattering, and unchanged in the relaxation-time approximation.", "Our own correction for the longest sound waves, which phono3py's mesh samples poorly, gives 13% of the conductivity.", "The grains' walls are taken to scatter every phonon. The conductivity in grains includes 0.44 W/(m K) of tunnelling, which was calculated again with the walls' scattering added to the modes' widths.", "Tunnelling isn't calculated again for the mean values without four-phonon scattering and with one isotope of each element, but is held at 0.44 W/(m K).", "By the fitted force constants, the lowest optical mode at Γ is 120 cm⁻¹, moving the atoms mostly perpendicular to c, with 59% of its kinetic energy on Pd and 41% on F; and the lowest mode of the waves that double the cell, at A, is 66 cm⁻¹, moving the atoms mostly perpendicular to c, with 47% of its kinetic energy on F and 40% on Pd. A mode can be low because its atoms are heavy, so these shares needn't show which atom is held most loosely.", "A separate calculation of its harmonic spectrum, by frozen waves, found no imaginary mode at its own wavevectors.", "The remaining notes are on the crystal's structure and ground state.", "Without a U, the gap in r²SCAN of a compound with moments on an open d shell can be several times too narrow."]}, "run_times": {"this_property": ["Drawing of randomly displaced supercells: 2 s on 4 vCPUs (AMD EPYC).", "r²SCAN single point, 82 runs (spin-polarised): from 9 s (54 atoms, 6 k-points) to 26 s (90 atoms, 2×2×2 k-mesh) on 16 vCPUs (AMD EPYC), summing to 22 min.", "PBEsol+U single point (18 atoms, 75 k-points, spin-polarised): 10 s on 4 vCPUs (AMD EPYC).", "PBEsol+U single point (18 atoms, 256 k-points, spin-polarised): 11 s on 16 vCPUs (AMD EPYC).", "PBEsol+U relaxation (18 atoms, 75 k-points, spin-polarised, 5 steps): 10 s on 16 vCPUs (AMD EPYC).", "PBEsol+U single point with band energies, 3 runs (18 atoms, 256 k-points, spin-polarised): from 10 s (bands at 38 k-points) to 12 s (bands at 72 k-points) on 16 vCPUs (AMD EPYC), summing to 32 s.", "PBEsol+U DFPT permittivity and Born charges with their ground state (18 atoms, 75 k-points, further k-points of its own for the field's response, spin-polarised): 20 s on 16 vCPUs (AMD EPYC).", "phono3py and FourPhonon, phonon Boltzmann transport with three-phonon scattering and randomly sampled four-phonon processes, after a fit of force constants to given forces (18 atoms, 405 three-phonon q-points): 3.6 min on 16 vCPUs (Intel Xeon).", "Together these used 7.2 vCPU-hours."]}}